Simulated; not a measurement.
{"title": "On fluorinated α-Al₂O₃(0001), with 10.2 F per nm², SiCl₃(CH₃) hands one Cl to one Al atom, and leaves with one of the surface's halogen atoms", "sort": "barrier of a ligand exchange", "process": "A model of a step in thermal atomic layer etching. Materials and reagents are varied systematically, so this pair needn't be a known or workable etch.", "equation": "F* + SiCl₃(CH₃) → Cl* + SiFCl₂(CH₃)", "notation": "A star marks what is bound to the surface. Each gas is the one written molecule, though some would condense or form dimers, as those of Al and Ga do strongly.", "surface": "fluorinated α-Al₂O₃(0001), with 10.2 F per nm². The reacting atom is one of the top Al atoms, chosen for its bonds to F. It starts with 2 O and 2 F as neighbours, of which 1 F is terminal. Only paths that hand the ligand to that atom were searched.", "series": [{"series": "On fluorides and fluorinated surfaces, SiCl₃(CH₃) hands one Cl to a metal atom, and leaves with one of the surface's halogen atoms", "what_changes": "the surface", "here": "fluorinated α-Al₂O₃(0001), with 10.2 F per nm²"}, {"series": "On surfaces of Al₂O₃ that end in a halide, SiCl₃(CH₃) hands one Cl to a metal atom, and leaves with one of the surface's halogen atoms", "what_changes": "the face or the site", "here": "fluorinated α-Al₂O₃(0001), with 10.2 F per nm²"}, {"series": "On fluorinated α-Al₂O₃(0001), with 10.2 F per nm², a reagent hands one Cl to one Al atom, and leaves with one of the surface's halogen atoms", "what_changes": "the reagent", "here": "SiCl₃(CH₃)"}, {"series": "On fluorinated α-Al₂O₃(0001), with 10.2 F per nm², a compound of Si hands one Cl to one Al atom, and leaves with one of the surface's halogen atoms", "what_changes": "the ligands that stay", "here": "SiCl₃(CH₃)"}], "method": {"slab": "The slab was cut from the bulk crystal, with 4 Al–O₃–Al layers, of which the lowest is held. Some of the top layer's O were each exchanged for two F, at places that were sought with the learned potential PET-MAD and ranked in r²SCAN+rVV10. Its back has the same ending, which is held too. For this record DFT relaxed all but the 42 held atoms of the slab's 154 (Al₅₆O₇₀F₂₈), in a periodic cell of 12.58 by 12.58 Å at 120° (1.37 nm²) that is 27.5 Å high.", "dft": "Plane-wave PAW DFT, with a cutoff of 570 eV (around which the plane waves fade out), the Γ point alone, Gaussian smearing of 0.02 eV and a dipole correction. Each gas is one molecule in a box, at the same cutoff. Structures were converged on r²SCAN+rVV10's own forces, to 0.03 eV/Å unless a doubt says otherwise, by our optimiser, in which a learned potential only chooses the next point. Each energy is then a single point with a search for lower electronic states, magnetic ones included. The values in HSE06-D3(BJ), rev-vdW-DF2, RPBE and ωB97M-V are such single points on r²SCAN+rVV10's structures, and not those methods' own minima or saddles. RPBE has no dispersion term, so can put a state that dispersion binds, as it does a large adsorbed molecule, far too high.", "search": "Paths were searched with the potential PET-MAD (PET-MAD-S 1.6, learned from r²SCAN without spin), with D3(BJ) added. From 45 choices of reacting atoms it relaxed 224 poses with the bonds half made, tried to climb from 38 of them to saddles, and drove the bonds from 20 other starts, and found 18 paths, repeats included. The choices were of these sorts: Si goes to a terminal F of the same Al atom; Si goes to a terminal F that isn't bonded to that Al atom; Si goes to a bridging F of the same Al atom; Si goes to a bridging F that isn't bonded to that Al atom. 2 of the lowest paths were then tried in DFT. The record gives one that runs downhill from the gas if there is one, and otherwise the lowest, preferring those without side reactions. Each saddle has a negative curvature in DFT, and was followed down on both sides. A lower path, or another reaction altogether, may exist. Any barrier between the gas and the path's start wasn't searched for in DFT. Where a path's products lie above its saddle, it was ranked mostly by their energy in the potential. The potential also searched for deeper bound states, from about 30 starts in which the ligand had already passed.", "zero_point_terms": "They are harmonic, from the vibrations of 13 atoms at and around the reacting bonds, with all the others held.", "warnings": "The optimiser's points go through the program's interface for dynamics, which can warn of a trajectory's energy whenever the search jumps to an unrelated structure. A real change of electronic state at a given structure shows against its single point, and is then listed as a doubt."}, "known_errors": ["This sort missed our check against the temperatures at which chlorosilanes begin to exchange Cl for F on fluoride powders, which tests only an order. Over 14 cases, the path's highest point over the free reagent in r²SCAN+rVV10 put 16 of 22 like pairs (73%) in the measured order, where the mark was 75% and chance gives 50%. No other reagent or sort of surface was tested. Si(CH₃)₄, which doesn't react, lay above SiCl₄ on 5 of the 5 fluorides that have both values, where the mark was 5 of 6. No single step's measured barrier was found.", "A search with twice the effort and another seed led DFT to a highest saddle or a product over 0.1 eV lower in 8 of 28 repeated cases (by up to 1.19 eV), and to another sort of outcome in 3. On bare oxides alone, it found a lower one in 4 of 7. A finer k-mesh changed 14 cases' energies by 0.003 eV on average (0.4% of their mean size), and by at most 0.01.", "Molecules and crystals passed our check of the changes between like cases, against measured or tabulated enthalpies, which include the vibrations that these energies lack. r²SCAN+rVV10's mean errors, with their shares of the enthalpies' mean size, were 0.17 eV (5%) for 19 sublimations of halides, 0.10 eV (9%) for 13 gaseous dimers and adducts, 0.31 eV (33%) for 9 gas reactions that each exchange two to four F for Cl (half of it from InF₃ alone) and 0.33 eV (35%) for 4 reactions that form gaseous acetylacetonates. In the first two groups its values mostly lie above the enthalpies. On r²SCAN+rVV10's structures the four shares were 4, 8, 50 and 52% in HSE06-D3(BJ); 11, 10, 39 and 46% in rev-vdW-DF2; 43, 42, 41 and 53% in RPBE; 4, 5, 35 and 24% in ωB97M-V.", "Energies are electronic ones, extrapolated to no smearing, with no zero-point, thermal or entropy terms and no spin–orbit coupling. They hold for this slab and coverage, and the slab's size wasn't varied for this case."], "doubts": ["Some of these results are doubtful; see the notes after them."], "reacting_bonds": {"site_and_mechanism": "Si goes to a terminal F of the same Al atom", "bonds_to_form": ["Cl158–Al144", "Si155–F153"], "bonds_to_break": ["Si155–Cl158"], "bonds_free_to_break_or_stay": ["F153–Al144"]}, "outcome": "One saddle was found on the path. Off this path, a larger rise is the leaving molecule's desorption (with any later settling of the surface), after the exchange, from the most strongly bound state that a separate search found.", "values": [{"quantity": "barrier", "definition": "The energy of the saddle less that of the adsorbed complex. The path itself starts 0.04 eV above the latter, and no barrier between those two was calculated.", "eV": {"r²SCAN+rVV10": 0.59, "HSE06-D3(BJ)": 0.57, "rev-vdW-DF2": 0.53, "RPBE": 0.53, "ωB97M-V": 0.6}, "agreement": "The slab's 4 methods with dispersion span 0.07 eV, or 12% of r²SCAN+rVV10's value.", "zero_point_term_to_add_eV": {"r²SCAN+rVV10": -0.01}}, {"quantity": "saddle's energy from the gas", "definition": "The energy of the saddle less that of the reactants apart. It's negative where the saddle lies below the gas's level.", "eV": {"r²SCAN+rVV10": 0.05, "HSE06-D3(BJ)": 0.01, "rev-vdW-DF2": 0.15, "RPBE": 1.0, "ωB97M-V": 0.04}, "agreement": "The slab's 4 methods with dispersion agree on the sign, and span 0.14 eV. RPBE, without dispersion, has the same sign as r²SCAN+rVV10.", "zero_point_term_to_add_eV": {"r²SCAN+rVV10": 0.01}}, {"quantity": "reverse barrier", "definition": "The energy of the saddle less that of the path's end.", "eV": {"r²SCAN+rVV10": 0.62, "HSE06-D3(BJ)": 0.59, "rev-vdW-DF2": 0.48, "RPBE": 0.32, "ωB97M-V": 0.65}, "agreement": "The slab's 4 methods with dispersion span 0.17 eV, or 27% of r²SCAN+rVV10's value.", "zero_point_term_to_add_eV": {"r²SCAN+rVV10": -0.02}}, {"quantity": "largest rise", "definition": "Each method's own largest rise from one state to a later one, between the reactants and the products, among the path's states that it calculated. In r²SCAN+rVV10 it's from the adsorbed complex to the saddle.", "eV": {"r²SCAN+rVV10": 0.59, "HSE06-D3(BJ)": 0.57, "rev-vdW-DF2": 0.53, "RPBE": 1.0, "ωB97M-V": 0.6}, "agreement": "The slab's 4 methods with dispersion span 0.07 eV, or 12% of r²SCAN+rVV10's value.", "zero_point_term_to_add_eV": {"r²SCAN+rVV10": -0.01}}, {"quantity": "adsorption energy", "definition": "The energy of the adsorbed complex less that of the reactants apart. It's negative where the gas binds, before it reacts. Only places near the reacting sites were searched.", "eV": {"r²SCAN+rVV10": -0.54, "HSE06-D3(BJ)": -0.56, "rev-vdW-DF2": -0.39, "RPBE": 0.47, "ωB97M-V": -0.56}, "agreement": "The slab's 4 methods with dispersion agree on the sign, and span 0.17 eV, or 31% of r²SCAN+rVV10's value. RPBE, without dispersion, has the opposite sign to r²SCAN+rVV10.", "zero_point_term_to_add_eV": {"r²SCAN+rVV10": 0.02}}, {"quantity": "reaction energy", "definition": "The energy of the products apart less that of the reactants apart. It's negative where the step releases energy. The surface after was relaxed from this path's end, and may not be in its lowest form.", "eV": {"r²SCAN+rVV10": -0.32, "HSE06-D3(BJ)": -0.34, "rev-vdW-DF2": -0.26, "RPBE": -0.2, "ωB97M-V": -0.33}, "agreement": "The slab's 4 methods with dispersion agree on the sign, and span 0.08 eV, or 25% of r²SCAN+rVV10's value. RPBE, without dispersion, has the same sign as r²SCAN+rVV10.", "zero_point_term_to_add_eV": {"r²SCAN+rVV10": 0.0}}, {"quantity": "reaction energy before anything leaves", "definition": "The energy of the path's end less that of the reactants apart.", "eV": {"r²SCAN+rVV10": -0.57, "HSE06-D3(BJ)": -0.58, "rev-vdW-DF2": -0.33, "RPBE": 0.68, "ωB97M-V": -0.61}, "agreement": "The slab's 4 methods with dispersion agree on the sign, and span 0.28 eV, or 49% of r²SCAN+rVV10's value. RPBE, without dispersion, has the opposite sign to r²SCAN+rVV10.", "zero_point_term_to_add_eV": {"r²SCAN+rVV10": 0.03}}, {"quantity": "desorption energy of what leaves", "definition": "The energy of the products apart less that of the path's end. It includes the surface's relaxation afterwards, and no barrier to it was searched for.", "eV": {"r²SCAN+rVV10": 0.25, "HSE06-D3(BJ)": 0.25, "rev-vdW-DF2": 0.07, "RPBE": -0.88, "ωB97M-V": 0.28}, "agreement": "The slab's 4 methods with dispersion agree on the sign, and span 0.21 eV, or 84% of r²SCAN+rVV10's value. RPBE, without dispersion, has the opposite sign to r²SCAN+rVV10.", "zero_point_term_to_add_eV": {"r²SCAN+rVV10": -0.03}}, {"quantity": "energy of the deepest bound state that a separate search found", "definition": "From the reactants apart. The potential proposed it, and DFT relaxed it. The way into it wasn't calculated. In it the exchange is done, and the molecule that is to leave is still adsorbed. It has the bonds Al144–Cl158 2.07, Al145–F153 1.99, F153–Si155 1.69, Si155–Cl156 2.01, Si155–Cl157 2.01 and Si155–C159 1.82 Å.", "eV": {"r²SCAN+rVV10": -1.08, "HSE06-D3(BJ)": -1.07, "rev-vdW-DF2": -0.84, "RPBE": 0.05, "ωB97M-V": -1.1}, "agreement": "The slab's 4 methods with dispersion agree on the sign, and span 0.26 eV, or 24% of r²SCAN+rVV10's value. RPBE, without dispersion, has the opposite sign to r²SCAN+rVV10."}, {"quantity": "rise from that state", "definition": "The energy of the leaving gas and the surface after the step, less that state's. It is the leaving molecule's desorption (with any later settling of the surface), after the exchange, from the most strongly bound state that a separate search found. It matters only if the molecule reaches that state. The other values count from the path's own states.", "eV": {"r²SCAN+rVV10": 0.76, "HSE06-D3(BJ)": 0.73, "rev-vdW-DF2": 0.58, "RPBE": -0.24, "ωB97M-V": 0.77}, "agreement": "The slab's 4 methods with dispersion span 0.19 eV, or 25% of r²SCAN+rVV10's value. RPBE, without dispersion, has the opposite sign to r²SCAN+rVV10."}], "rate_constants": {"about": "log₁₀ of rates in s⁻¹ over one saddle at one site, by harmonic transition-state theory. Each takes its method's energies, and r²SCAN+rVV10's quantum vibrations of the atoms that the zero-point terms cover, with those under 50 cm⁻¹ raised to that. The spread is that of the methods with dispersion. It isn't the whole error, since tunnelling, other paths, anharmonic motion and the other atoms' entropy are left out. None is given where a barrier is too low for the theory, or from a molecule that the method binds by under 3kT. They haven't been checked against measurements, and aren't rates of growth or etching.", "tables": [{"of": "From the gas over the saddle. It's for a free site and an ideal gas at 1 Torr, and holds while adsorbed molecules mostly desorb again. None is given where they would mostly fill the site.", "rates": [{"celsius": 150, "log10_per_second": {"r²SCAN+rVV10": -0.9, "HSE06-D3(BJ)": -0.4, "rev-vdW-DF2": -2.0, "RPBE": -12.3, "ωB97M-V": -0.8}, "spread_in_decades": 1.6}, {"celsius": 250, "log10_per_second": {"r²SCAN+rVV10": -0.6, "HSE06-D3(BJ)": -0.2, "rev-vdW-DF2": -1.5, "RPBE": -9.8, "ωB97M-V": -0.5}, "spread_in_decades": 1.3}, {"celsius": 350, "log10_per_second": {"r²SCAN+rVV10": -0.4, "HSE06-D3(BJ)": 0.0, "rev-vdW-DF2": -1.2, "RPBE": -8.1, "ωB97M-V": -0.3}, "spread_in_decades": 1.2}]}, {"of": "From the adsorbed complex over the saddle. The molecule can desorb instead, so this doesn't rank gases by how readily they react.", "rates": [{"celsius": 150, "log10_per_second": {"r²SCAN+rVV10": 5.3, "HSE06-D3(BJ)": 5.6, "rev-vdW-DF2": 6.0, "RPBE": null, "ωB97M-V": 5.2}, "spread_in_decades": 0.8}, {"celsius": 250, "log10_per_second": {"r²SCAN+rVV10": 6.6, "HSE06-D3(BJ)": 6.8, "rev-vdW-DF2": 7.2, "RPBE": null, "ωB97M-V": 6.5}, "spread_in_decades": 0.7}, {"celsius": 350, "log10_per_second": {"r²SCAN+rVV10": 7.5, "HSE06-D3(BJ)": 7.7, "rev-vdW-DF2": 8.0, "RPBE": null, "ωB97M-V": 7.4}, "spread_in_decades": 0.6}]}, {"of": "Backwards from the path's end over the saddle. The molecule can desorb instead, so this doesn't rank gases by how readily they react.", "rates": [{"celsius": 150, "log10_per_second": {"r²SCAN+rVV10": 5.3, "HSE06-D3(BJ)": 5.6, "rev-vdW-DF2": null, "RPBE": null, "ωB97M-V": 4.8}}, {"celsius": 250, "log10_per_second": {"r²SCAN+rVV10": 6.6, "HSE06-D3(BJ)": 6.9, "rev-vdW-DF2": null, "RPBE": null, "ωB97M-V": 6.3}}, {"celsius": 350, "log10_per_second": {"r²SCAN+rVV10": 7.6, "HSE06-D3(BJ)": 7.8, "rev-vdW-DF2": null, "RPBE": null, "ωB97M-V": 7.3}}]}]}, "notes": ["Where two minima follow each other on the path, the saddle between them wasn't located. They can differ in conformation or in bonding."], "states": {"about": "All of these are r²SCAN+rVV10's, unless a key names another method. An atom's number is its place in the cell, and a bonded neighbour is any atom within about 1.3 times the sum of the covalent radii, which at a saddle can be a mere contact. Energies count from the surface before the step, with any arriving gas far away. An imaginary wavenumber is from DFT's curvature along a direction that the optimiser's model gave, so its size is a lower limit. Stiff vibrations are the harmonic ones above 1300 cm⁻¹, of the atoms around the reacting bonds alone. A slab's gap and edges are those of the whole thin slab at its k-points, surface states and underside included, so they aren't the material's own. Where a molecule has no bound empty level, its LUMO is a state of its box. The dipole is the whole cell's, and is positive where its positive end is on top.", "in_order": [{"state": "the surface before the step", "is": "a minimum", "lengths_Å": {"F153–Al144": 1.63}, "bonded_neighbours_Å": {"Al144": "F153 1.63, F137 1.87, O130 1.75, O125 1.75", "F153": "Al144 1.63"}, "bader_charges_e": {"Al144": 2.6, "F153": -0.86}, "gap_eV": {"r²SCAN+rVV10": 6.53, "HSE06-D3(BJ)": 7.62}, "band_edges_from_the_vacuum_eV": {"r²SCAN+rVV10": {"highest_filled": -10.26, "lowest_empty": -3.73}, "HSE06-D3(BJ)": {"highest_filled": -11.18, "lowest_empty": -3.56}}, "dipole_e_Å": -0.01}, {"state": "the arriving gas", "is": "a molecule of SiCH₃Cl₃", "lengths_Å": {"Si155–Cl158": 2.04}, "stiff_vibrations_per_cm": [1443, 1444, 3043, 3127, 3128], "bonded_neighbours_Å": {"Si155": "C159 1.84, Cl157 2.04, Cl156 2.04, Cl158 2.04", "Cl158": "Si155 2.04"}, "bader_charges_e": {"Si155": 2.99, "Cl158": -0.78}, "homo_lumo_gap_eV": {"r²SCAN+rVV10": 7.48, "HSE06-D3(BJ)": 8.03}}, {"state": "the adsorbed complex", "is": "a minimum off the path, the lowest that was found with the gas whole, which may lie at another site", "energy_eV": -0.54, "lengths_Å": {"Si155–Cl158": 2.02, "Cl156–Al141": 2.51, "Cl156–F148": 2.84}, "stiff_vibrations_per_cm": [1433, 1443, 3038, 3124, 3148], "bonded_neighbours_Å": {"Al141": "F148 1.66, F134 2.04, O121 1.77, O133 1.77, Cl156 2.51", "F148": "Al141 1.66", "Si155": "C159 1.83, Cl157 2.02, Cl158 2.02, Cl156 2.13", "Cl156": "Si155 2.13, Al141 2.51", "Cl158": "Si155 2.02"}, "bader_charges_e": {"Al141": 2.6, "F148": -0.88, "Si155": 2.97, "Cl156": -0.79, "Cl158": -0.75, "sum over the atoms from the gas": 0.06}, "gap_eV": {"r²SCAN+rVV10": 6.07, "HSE06-D3(BJ)": 6.91}, "dipole_e_Å": 0.9, "other_bonds_since_the_reactants": "Al141–Cl156 formed"}, {"state": "the path's start", "is": "a minimum", "energy_eV": -0.51, "lengths_Å": {"Cl158–Al144": 2.45, "Si155–F153": 2.98, "Si155–Cl158": 2.15, "F153–Al144": 1.66}}, {"state": "intermediate 1", "is": "a minimum", "energy_eV": -0.49, "lengths_Å": {"Cl158–Al144": 2.47, "Si155–F153": 2.95, "Si155–Cl158": 2.14, "F153–Al144": 1.66}}, {"state": "the saddle", "is": "a saddle", "energy_eV": 0.05, "lengths_Å": {"Cl158–Al144": 2.21, "Si155–F153": 1.91, "Si155–Cl158": 2.53, "F153–Al144": 1.77}, "angles_deg": {"Si155–Cl158–Al144": 85, "F153–Al144–Cl158": 82, "Cl158–Si155–F153": 71, "Al144–F153–Si155": 122}, "imaginary_wavenumber_per_cm": 99, "stiff_vibrations_per_cm": [1444, 1448, 3035, 3123, 3131], "bonded_neighbours_Å": {"Al144": "O125 1.76, O130 1.76, F153 1.77, F137 2.21, Cl158 2.21", "F153": "Al144 1.77, Si155 1.91", "Si155": "C159 1.83, F153 1.91, Cl156 2.04, Cl157 2.05, Cl158 2.53", "Cl158": "Al144 2.21, Si155 2.53"}, "bader_charges_e": {"Al144": 2.59, "F153": -0.91, "Si155": 2.95, "Cl158": -0.75}, "gap_eV": {"r²SCAN+rVV10": 5.24, "HSE06-D3(BJ)": 6.13}, "dipole_e_Å": 0.63}, {"state": "the path's end", "is": "a minimum", "energy_eV": -0.57, "lengths_Å": {"Cl158–Al144": 2.12, "Si155–F153": 1.71, "Si155–Cl158": 3.38, "F153–Al144": 1.88}, "stiff_vibrations_per_cm": [1438, 1440, 3036, 3115, 3155], "bonded_neighbours_Å": {"Al144": "O130 1.76, O125 1.76, F153 1.88, Cl158 2.12", "F153": "Si155 1.71, Al144 1.88", "Si155": "F153 1.71, C159 1.82, Cl157 2.00, Cl156 2.00", "Cl158": "Al144 2.12"}, "bader_charges_e": {"Al144": 2.58, "F153": -0.92, "Si155": 3.06, "Cl158": -0.8}, "gap_eV": {"r²SCAN+rVV10": 5.84, "HSE06-D3(BJ)": 6.71}, "dipole_e_Å": 1.11, "other_bonds_since_the_reactants": "F137–Al144 parted"}, {"state": "the surface after the step", "is": "a minimum", "lengths_Å": {"Cl158–Al144": 2.06}, "bonded_neighbours_Å": {"Al144": "O130 1.75, O125 1.76, F137 1.88, Cl158 2.06", "Cl158": "Al144 2.06"}, "bader_charges_e": {"Al144": 2.56, "Cl158": -0.81}, "gap_eV": {"r²SCAN+rVV10": 5.87, "HSE06-D3(BJ)": 6.73}, "band_edges_from_the_vacuum_eV": {"r²SCAN+rVV10": {"highest_filled": -9.48, "lowest_empty": -3.61}, "HSE06-D3(BJ)": {"highest_filled": -10.17, "lowest_empty": -3.44}}, "dipole_e_Å": 0.08}, {"state": "the leaving gas", "is": "a molecule of SiCH₃Cl₂F", "lengths_Å": {"Si155–F153": 1.58}, "stiff_vibrations_per_cm": [1443, 1446, 3039, 3123, 3130], "bonded_neighbours_Å": {"F153": "Si155 1.58", "Si155": "F153 1.58, C159 1.83, Cl157 2.03, Cl156 2.03"}, "bader_charges_e": {"F153": -0.87, "Si155": 3.1}, "homo_lumo_gap_eV": {"r²SCAN+rVV10": 7.93, "HSE06-D3(BJ)": 8.3}}]}, "structures": {"about": "Positions in Å of the reacting groups and the atoms that hold them, with the vacuum along +z. The minima and saddles are r²SCAN+rVV10's. The slab is periodic in its plane, so two bonded atoms may be printed a cell apart.", "the path's start": "O125 6.86 0.42 14.76; O130 4.08 -0.02 14.79; F137 5.08 2.60 14.65; Al144 5.38 0.81 15.66; F153 5.25 1.88 16.93; Si155 6.11 0.20 19.23; Cl156 4.39 1.02 19.88; Cl157 6.65 -1.32 20.46; Cl158 5.66 -0.87 17.43; C159 7.50 1.36 18.96; H160 7.19 2.20 18.34; H161 7.83 1.74 19.93; H162 8.34 0.84 18.49", "the saddle": "O125 6.87 0.42 14.76; O130 4.08 -0.02 14.77; F137 5.07 2.60 14.68; Al144 5.41 0.66 15.69; F153 5.32 1.91 16.94; Si155 5.42 1.51 18.80; Cl156 4.14 3.08 19.04; Cl157 4.78 0.29 20.32; Cl158 5.53 -0.65 17.47; C159 7.20 1.89 18.97; H160 7.48 2.75 18.36; H161 7.40 2.14 20.01; H162 7.82 1.04 18.69", "the path's end": "O125 6.85 0.43 14.75; O130 4.08 -0.06 14.81; F137 5.08 2.66 14.70; Al144 5.43 0.48 15.79; F153 4.81 1.82 16.96; Si155 4.19 1.89 18.56; Cl156 3.35 3.71 18.57; Cl157 2.81 0.44 18.61; Cl158 5.92 -0.78 17.42; C159 5.60 1.77 19.71; H160 6.40 2.45 19.38; H161 5.26 2.10 20.69; H162 5.99 0.76 19.77", "the deeper bound state": "O125 6.86 0.42 14.73; O130 4.07 -0.04 14.76; F137 5.04 2.56 14.81; Al144 5.36 0.86 15.53; Al145 0.89 2.31 15.66; F153 0.77 0.85 17.00; Si155 0.31 0.95 18.62; Cl156 -0.15 -0.95 19.13; Cl157 1.98 1.55 19.56; Cl158 5.35 1.14 17.57; C159 -1.14 2.05 18.78; H160 -1.52 1.98 19.80; H161 -0.88 3.09 18.57; H162 -1.93 1.71 18.11"}, "notes_on_the_results": {"doubts": ["In the adsorbed complex, from which the barrier counts, the gas is bonded to Al141 and not to the reacting site. It binds there by 0.54 eV in r²SCAN+rVV10, so much of that value may be its release, and not the reaction's own barrier."]}, "run_times": ["search for a molecule's low forms with the learned potential OrbMol-v2, 2 runs (8 atoms): 15 to 17 s each on 8 vCPUs (AMD EPYC, Intel Xeon).", "search for the step's paths with the learned potential PET-MAD and D3(BJ) (162 atoms): 6,860 s on 16 vCPUs (AMD EPYC).", "r²SCAN+rVV10 relaxation, with the learned potential PET-MAD choosing the steps, 11 runs (154 to 162 atoms): 81 to 509 s each on 16 vCPUs (AMD EPYC, Intel Xeon).", "r²SCAN+rVV10 single point, with a search for lower electronic states, 14 runs (154 to 162 atoms): 59 to 231 s each on 16 vCPUs (AMD EPYC, Intel Xeon, Intel Xeon 6975P-C).", "r²SCAN+rVV10 relaxation of a molecule in the DFT code, with the learned potential PET-MAD choosing the steps, 3 runs (8 atoms): 45 to 98 s each on 8 vCPUs (AMD EPYC, Intel Xeon).", "r²SCAN+rVV10 single point of a molecule in the DFT code, with a search for lower electronic states, 5 runs (8 atoms): 56 to 70 s each on 8 vCPUs (AMD EPYC, Intel Xeon).", "r²SCAN+rVV10 search for saddles and their ends in the DFT code, with the learned potential PET-MAD choosing the steps (162 atoms): 5,042 s on 16 vCPUs (Intel Xeon).", "rev-vdW-DF2 single point of a molecule in the DFT code, with a search for lower electronic states, 4 runs (8 atoms): 39 to 59 s each on 8 vCPUs (AMD EPYC, Intel Xeon).", "RPBE single point of a molecule in the DFT code, with a search for lower electronic states, 4 runs (8 atoms): 21 to 33 s each on 8 vCPUs (AMD EPYC, Intel Xeon).", "HSE06-D3(BJ) single point of a molecule in the DFT code, with a search for lower electronic states, 4 runs (8 atoms): 44 to 61 s each on 8 vCPUs (AMD EPYC, Intel Xeon).", "ωB97M-V single point of a molecule in the DFT code, with a search for lower electronic states, 2 runs (8 atoms): 223 to 229 s each on 8 vCPUs (AMD EPYC).", "rev-vdW-DF2 single point, with a search for lower electronic states, 4 runs (154 to 162 atoms): 49 to 102 s each on 16 vCPUs (AMD EPYC, AMD EPYC 9755, Intel Xeon).", "RPBE single point, with a search for lower electronic states, 4 runs (154 to 162 atoms): 25 to 52 s each on 16 vCPUs (AMD EPYC, AMD EPYC 9755).", "HSE06-D3(BJ) single point, with a search for lower electronic states, 3 runs (154 atoms): 13 to 18 s each on one H200.", "ωB97M-V single point, with a search for lower electronic states, 3 runs (154 atoms): 22 to 31 s each on one H200.", "rev-vdW-DF2 single points on 4 structures in the DFT code, with a search for lower electronic states (162 atoms): 625 s on 16 vCPUs (Intel Xeon).", "RPBE single points on 4 structures in the DFT code, with a search for lower electronic states (162 atoms): 478 s on 16 vCPUs (Intel Xeon).", "HSE06-D3(BJ) single points on 4 structures in the DFT code, with a search for lower electronic states (162 atoms): 83 s on one H100.", "ωB97M-V single points on 4 structures in the DFT code, with a search for lower electronic states (162 atoms): 182 s on one H100.", "r²SCAN+rVV10 force constants by finite differences in the DFT code, 5 runs (154 to 162 atoms): 257 to 2,083 s each on 16 vCPUs (AMD EPYC, Intel Xeon, Intel Xeon 6975P-C).", "r²SCAN+rVV10 force constants by finite differences in the DFT code, 2 runs (8 atoms): 338 to 445 s each on 8 vCPUs (AMD EPYC, Intel Xeon).", "search for bound states with the learned potential PET-MAD and D3(BJ) (162 atoms): 635 s on 16 vCPUs (AMD EPYC).", "HSE06-D3(BJ) single point, with a search for lower electronic states (162 atoms): 17 s on one H100.", "ωB97M-V single point, with a search for lower electronic states (162 atoms): 53 s on one H100.", "search for low forms with the learned potential PET-MAD and D3(BJ) (154 atoms): 2,393 s on 16 vCPUs (AMD EPYC).", "r²SCAN+rVV10 relaxation of a molecule in the DFT code, with the learned potential OrbMol-v2 choosing the steps, 2 runs (8 atoms): 35 to 36 s each on 16 vCPUs (AMD EPYC).", "a run of the DFT code that needed more memory, 2 runs (8 atoms): 96 to 100 s each on 8 vCPUs (AMD EPYC).", "ωB97M-V single point of a molecule in the DFT code, with a search for lower electronic states, 2 runs (8 atoms): 15 to 22 s each on one H200."]}